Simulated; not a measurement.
{"what": "Decomposition of TaH3Cp2 in the gas", "formula": "TaC10H13", "abbreviations": {"Cp": "cyclopentadienyl, C5H5"}, "about": "The first step by which one uncharged molecule falls into two, in the gas, which competes with atomic layer deposition. Routes of several steps, chains of radicals, reactions between molecules and those on surfaces weren't searched, and any of them can be far faster. The molecule is a precursor, a co-reactant or a possible by-product of a cycle that deposits a conductor, and may never have been made. Formulas show which atoms are joined, and no multiple bonds.", "method": {"program": "The DFT code, in Gaussian basis sets, with all electrons and scalar relativity (X2C), but for the values that are marked as in plane waves.", "search": "The learned potential OrbMol-v2 searched each species' shapes, conformers and spins. It also ranked the breaking of every bond outside a ring, and the usual eliminations, in which an atom or group moves through a ring of up to six to another that then leaves. It sought the saddles of up to six with low products. DFT followed the loss of each ligand from a metal, and what the potential found likeliest of the rest. Retro-ene steps, those that break two bonds of a ring, and most within one alkyl group weren't searched.", "structures": "The lowest few forms of each low spin, and the saddles, were relaxed in PBE0-D3(BJ), which also gave the harmonic vibrations. That used x2c-TZVPPall on C and H, and the energies' basis on other atoms.", "energies": "Single points on those structures, each with a search for lower electronic states, in x2c-TZVPPall (quadruple zeta from K on) with added diffuse functions, and with no counterpoise correction. Open shells are unrestricted, and so is a singlet where that lowers it. Each species has the spin that is lowest in ωB97M-V, which is the main method, and a saddle has the molecule's. ωB97M(2) is a double hybrid, which can fail badly for a partly filled d shell.", "CCSD(T)": "On restricted Hartree–Fock orbitals, in x2c-TZVPPall, plus MP2's change on going to x2c-QZVPPall with added diffuse functions. Hf to Hg instead have cc-pwCVTZ-PP and cc-pwCVQZ-PP, with core potentials. The valence is correlated, with any shells just under it. It isn't extrapolated to a complete basis.", "plane_waves": "Four functionals that are used on metals' surfaces are shown for comparison, and enter no rate. They are PAW single points on the same structures and spins, with 10 Å or more between periodic images, and cutoffs centred on 510 or 570 eV. RPBE has no dispersion, and optB88-vdW is close kin to rev-vdW-DF2, so their agreement shows little.", "thermal_terms": "An ideal gas of rigid rotors with unscaled harmonic vibrations, in one conformer. The entropy of modes under about 100 cm⁻¹ is damped by Grimme's formula. All the methods share these terms, and the spin–orbit shift.", "charges_and_bond_orders": "Intrinsic charges come from the DFT code's own form of intrinsic atomic orbitals, and bond orders are Wiberg–Mayer indices in similar orbitals.", "rates": "A channel with a saddle has transition-state theory's rate, with no tunnelling. One without is a rough ceiling, as no path was calculated: the equilibrium constant, times the rate at which its products would rejoin at every collision of hard spheres 5 Å across. That ceiling and kT/h cap every channel. A barrier to rejoining, a change of spin or the need to line up can make the real rate lower by powers of ten. Each is then slowed to 100 Pa of N2 by Lindemann and Hinshelwood's formula, with strong collisions and harmonic states. They're forward rates alone, and an error of 10 kJ/mol changes one 8-fold at 300 °C. The shared entropies' error can be tenfold too, and isn't in the spread."}, "check_against_measurements": "On 16 measured enthalpies of reductive elimination (of H2, CH4, SiH4 or a halogen, mostly from groups 13 and 14), ωB97M-V is off by a mean of 11 kJ/mol (3.7%), and passes the marks that were set beforehand. On 30 measured transition metals' bond enthalpies (nearly all to F, Cl or methyl, and none of them to Zr or Hf), ωB97M-V is off by a mean of 18 kJ/mol (4.8%), and passes the marks that were set beforehand. Those had too few cases like this molecule's fastest channel to check it. Against 5 measured rates of silanes' and aluminium alkyls' eliminations at high pressure, the rates were off by a mean factor of 18.1 in ωB97M-V, 19.8 in PBE0-D3(BJ) and 86.0 in r²SCAN-D4. As free-energy barriers, in ωB97M-V, 8 differences between them of over 0.2 eV (0.68 on average) were 29% off, and 100% had the right sign. So ωB97M-V missed our pass mark (tenfold, with differences under 50% off and 85% right in sign). No transition metal's rate was checked, nor the slowing at low pressure.", "searched": {"starts_of_the_molecule": 36, "channels_ranked_by_the_learned_potential": 9, "saddles_sought": 2, "saddles_that_it_found": 2}, "doubts": ["Some of these results are doubtful; see the notes after them."], "channels": [{"reaction": "TaH3Cp2 → TaHCp2 + H2", "how": "an elimination", "products_less_the_molecule": {"enthalpy_at_298_K_kJ_per_mol": {"ωB97M-V": 125.1, "PBE0-D3(BJ)": 129.2, "r²SCAN-D4": 127.3, "ωB97M(2)": 140.0, "CCSD(T)": 130.8}, "agreement": "They agree on its sign, and span 15 kJ/mol, or 12% of ωB97M-V's.", "the_same_in_plane_waves": {"rev-vdW-DF2": 132.7, "r²SCAN+rVV10": 127.8, "optB88-vdW": 128.7, "RPBE": 99.1}, "spin–orbit_shift_within_those_kJ_per_mol (self-consistent two-component PBE0's)": -0.9, "PBE0-D3(BJ)_entropy_at_298_K_and_1_bar_J_per_mol_K": 143}, "spin": "Reaching the products' lowest spins needs a change of spin, whose crossing wasn't calculated.", "saddle": "The learned potential found a saddle, but neither PBE0-D3(BJ) nor ωB97M-V gave one from it that joins these. It's counted at its ceiling, as such a step's reverse often has no barrier.", "ceiling_on_the_forward_rate_at_300_°C": {"log10_per_s_in_100_Pa_of_N2": {"ωB97M-V": 5.8, "PBE0-D3(BJ)": 5.7, "r²SCAN-D4": 5.7, "ωB97M(2)": 5.0, "CCSD(T)": 5.6}, "in_ωB97M-V": {"at_high_pressure": {"log10_per_s": 6.5, "Arrhenius_energy_kJ_per_mol": 125, "log10_of_the_prefactor_per_s": 17.9}, "log10_of_the_share_of_10_Pa_of_this_reactant_that_this_step_alone_would_split_at_equilibrium": -0.2}}}, {"reaction": "TaH3Cp2 → TaH2Cp2 + H", "how": "a ligand leaves the metal", "products_less_the_molecule": {"enthalpy_at_298_K_kJ_per_mol": {"ωB97M-V": 262.0, "PBE0-D3(BJ)": 258.9, "r²SCAN-D4": 263.8, "ωB97M(2)": 272.0, "CCSD(T)": 269.2}, "agreement": "They agree on its sign, and span 13 kJ/mol, or 5% of ωB97M-V's.", "the_same_in_plane_waves": {"rev-vdW-DF2": 275.8, "r²SCAN+rVV10": 263.6, "optB88-vdW": 271.5, "RPBE": 245.8}, "spin–orbit_shift_within_those_kJ_per_mol (self-consistent two-component PBE0's)": -0.1, "PBE0-D3(BJ)_entropy_at_298_K_and_1_bar_J_per_mol_K": 122}, "ceiling_on_the_forward_rate_at_300_°C": {"log10_per_s_in_100_Pa_of_N2": {"ωB97M-V": -6.9, "PBE0-D3(BJ)": -6.6, "r²SCAN-D4": -7.0, "ωB97M(2)": -7.8, "CCSD(T)": -7.5}, "in_ωB97M-V": {"at_high_pressure": {"log10_per_s": -6.9, "Arrhenius_energy_kJ_per_mol": 263, "log10_of_the_prefactor_per_s": 17.1}, "log10_of_the_share_of_10_Pa_of_this_reactant_that_this_step_alone_would_split_at_equilibrium": -6.7}}}, {"reaction": "TaH3Cp2 → TaH3Cp + Cp", "how": "a ligand leaves the metal", "products_less_the_molecule": {"enthalpy_at_298_K_kJ_per_mol": {"ωB97M-V": 458.3, "PBE0-D3(BJ)": 463.1, "r²SCAN-D4": 447.8, "ωB97M(2)": 500.1, "CCSD(T)": 478.0}, "agreement": "They agree on its sign, and span 52 kJ/mol, or 11% of ωB97M-V's.", "the_same_in_plane_waves": {"rev-vdW-DF2": 455.5, "r²SCAN+rVV10": 454.8, "optB88-vdW": 440.6, "RPBE": 378.6}, "spin–orbit_shift_within_those_kJ_per_mol (self-consistent two-component PBE0's)": -2.2, "PBE0-D3(BJ)_entropy_at_298_K_and_1_bar_J_per_mol_K": 237}, "ceiling_on_the_forward_rate_at_300_°C": {"log10_per_s_in_100_Pa_of_N2": {"ωB97M-V": -19.5, "PBE0-D3(BJ)": -20.0, "r²SCAN-D4": -18.6, "ωB97M(2)": -23.3, "CCSD(T)": -21.3}, "in_ωB97M-V": {"at_high_pressure": {"log10_per_s": -19.5, "Arrhenius_energy_kJ_per_mol": 459, "log10_of_the_prefactor_per_s": 22.3}, "log10_of_the_share_of_10_Pa_of_this_reactant_that_this_step_alone_would_split_at_equilibrium": -12.6}}}], "these_channels_together": {"conditions": "10 Pa of the vapour in 100 Pa of N2. In ωB97M-V at 300 °C the fastest is TaH3Cp2 → TaHCp2 + H2, which has only a ceiling. It's for single molecules, with no oligomer counted.", "fastest_of_them_at_300_°C": "the same in every method", "log10_of_the_ceiling_on_the_forward_rate_per_s": {"100 °C": {"ωB97M-V": 0.4, "PBE0-D3(BJ)": -0.2, "r²SCAN-D4": 0.1, "ωB97M(2)": -1.7, "CCSD(T)": -0.4}, "200 °C": {"ωB97M-V": 4.0, "PBE0-D3(BJ)": 3.6, "r²SCAN-D4": 3.8, "ωB97M(2)": 2.4, "CCSD(T)": 3.4}, "300 °C": {"ωB97M-V": 5.8, "PBE0-D3(BJ)": 5.7, "r²SCAN-D4": 5.7, "ωB97M(2)": 5.0, "CCSD(T)": 5.6}, "400 °C": {"ωB97M-V": 6.4, "PBE0-D3(BJ)": 6.4, "r²SCAN-D4": 6.4, "ωB97M(2)": 6.2, "CCSD(T)": 6.4}}, "spread_across_methods_in_powers_of_ten": {"100 °C": 2.1, "200 °C": 1.6, "300 °C": 0.8, "400 °C": 0.2}, "°C_at_which_the_ceiling_on_the_forward_rate_reaches_0.01_per_s": {"ωB97M-V": 55, "PBE0-D3(BJ)": 65, "r²SCAN-D4": 60, "ωB97M(2)": 95, "CCSD(T)": 70}, "°C_at_which_TaH3Cp2 → TaHCp2 + H2_alone_would_split_1%_of_10_Pa_of_its_reactant_at_equilibrium": {"ωB97M-V": 150, "PBE0-D3(BJ)": 165, "r²SCAN-D4": 155, "ωB97M(2)": 200, "CCSD(T)": 170}}, "species": [{"species": "TaH3Cp2", "spin_in_ωB97M-V": "singlet", "in_PBE0-D3(BJ)": {"ligands": [{"ligand": "Cp", "count": 2, "distances_Å": {"Ta–C": [2.372, 2.373, 2.378, 2.389, 2.39]}, "summed_bond_order": 1.48, "intrinsic_charge_e": -0.17}, {"ligand": "H", "count": 1, "distances_Å": {"Ta–H": [1.755]}, "summed_bond_order": 0.72, "intrinsic_charge_e": -0.14}, {"ligand": "H", "count": 2, "distances_Å": {"Ta–H": [1.741]}, "summed_bond_order": 0.76, "intrinsic_charge_e": -0.13}], "centre's_charge_e": {"intrinsic": 0.73, "Bader": 1.89}, "dipole_moment_D": 2.58, "highest_filled_level_eV": -6.46, "orbital_gap_eV": 6.19, "zero_point_energy_kJ_per_mol": 507.3, "entropy_at_298_K_J_per_mol_K": 399, "atoms_Å": "Ta 0.000 0.000 0.000; C -1.442 1.903 0.077; H -1.597 2.524 -0.788; C -2.201 0.770 0.437; H -3.039 0.370 -0.111; C -1.679 0.259 1.656; H -2.052 -0.597 2.196; C -0.599 1.077 2.048; H -0.005 0.964 2.938; C -0.436 2.083 1.061; H 0.316 2.853 1.063; C 0.137 -1.353 -1.965; H 0.073 -0.922 -2.950; C -0.944 -1.823 -1.190; H -1.983 -1.809 -1.478; C -0.422 -2.334 0.029; H -0.995 -2.775 0.829; C 0.980 -2.178 0.004; H 1.668 -2.483 0.774; C 1.326 -1.551 -1.220; H 2.320 -1.280 -1.532; H 1.489 0.890 -0.266; H 1.255 -0.144 1.199; H 0.121 0.964 -1.445"}}, {"species": "TaH2Cp2", "spin_in_ωB97M-V": "doublet", "spins_relaxed_in_DFT": ["doublet"], "in_PBE0-D3(BJ)": {"ligands": [{"ligand": "Cp", "count": 2, "distances_Å": {"Ta–C": [2.349, 2.366, 2.366, 2.397, 2.397]}, "summed_bond_order": 1.51, "intrinsic_charge_e": -0.22}, {"ligand": "H", "count": 2, "distances_Å": {"Ta–H": [1.758]}, "summed_bond_order": 0.78, "intrinsic_charge_e": -0.2}], "centre's_charge_e": {"intrinsic": 0.85, "Bader": 1.83}, "atoms_Å": "Ta 0.000 0.000 0.000; C -0.952 -2.115 -0.605; H -0.604 -2.642 -1.477; C -0.411 -2.223 0.700; H 0.401 -2.867 0.998; C -1.147 -1.350 1.543; H -0.996 -1.219 2.603; C -2.131 -0.697 0.756; H -2.855 0.021 1.104; C -2.007 -1.179 -0.571; H -2.603 -0.869 -1.413; C 0.982 2.184 -0.110; H 0.719 2.865 -0.901; C 0.311 2.054 1.131; H -0.535 2.638 1.458; C 0.969 1.037 1.871; H 0.714 0.717 2.869; C 2.035 0.533 1.082; H 2.730 -0.241 1.365; C 2.040 1.250 -0.140; H 2.723 1.097 -0.958; H -0.749 0.850 -1.344; H 0.894 -0.600 -1.390"}}, {"species": "H", "spin_in_ωB97M-V": "doublet"}, {"species": "TaH3Cp", "spin_in_ωB97M-V": "doublet", "spins_relaxed_in_DFT": ["doublet"], "in_PBE0-D3(BJ)": {"ligands": [{"ligand": "Cp", "count": 1, "distances_Å": {"Ta–C": [2.304, 2.342, 2.342, 2.464, 2.465]}, "summed_bond_order": 1.65, "intrinsic_charge_e": -0.2}, {"ligand": "H", "count": 2, "distances_Å": {"Ta–H": [1.753]}, "summed_bond_order": 0.89, "intrinsic_charge_e": -0.23}, {"ligand": "H", "count": 1, "distances_Å": {"Ta–H": [1.815]}, "summed_bond_order": 0.78, "intrinsic_charge_e": -0.36}], "centre's_charge_e": {"intrinsic": 1.0, "Bader": 1.91}, "atoms_Å": "Ta 0.000 0.000 0.000; C 2.042 -1.371 -0.163; H 3.017 -0.925 -0.263; C 1.415 -1.732 1.035; H 1.820 -1.615 2.027; C 0.121 -2.224 0.726; H -0.609 -2.565 1.444; C -0.045 -2.199 -0.686; H -0.894 -2.566 -1.240; C 1.142 -1.635 -1.227; H 1.334 -1.444 -2.272; H 0.033 0.250 1.735; H 1.292 0.977 -0.670; H -1.404 1.073 -0.413"}}, {"species": "Cp", "spin_in_ωB97M-V": "doublet", "in_PBE0-D3(BJ)": {"bond_lengths_Å": {"C–H": [1.08], "C–C": [1.36, 1.37, 1.42, 1.44, 1.47]}, "atoms_Å": "C 0.000 0.000 0.000; H 0.212 0.166 -1.048; C 0.111 0.969 1.029; H 0.420 1.994 0.902; C -0.247 0.355 2.200; H -0.275 0.806 3.182; C -0.596 -1.044 1.906; H -0.916 -1.769 2.640; C -0.442 -1.245 0.572; H -0.614 -2.160 0.027"}}, {"species": "TaHCp2", "spin_in_ωB97M-V": "triplet", "spins_relaxed_in_DFT": ["singlet", "triplet"], "other_low_spins'_electronic_energies_over_it_kJ_per_mol": {"broken-symmetry singlet": {"ωB97M-V": 22.0, "PBE0-D3(BJ)": 21.9, "r²SCAN-D4": 15.7, "ωB97M(2)": 22.7}}, "in_PBE0-D3(BJ)": {"ligands": [{"ligand": "Cp", "count": 2, "distances_Å": {"Ta–C": [2.349, 2.35, 2.381, 2.381, 2.391]}, "summed_bond_order": 1.53, "intrinsic_charge_e": -0.3}, {"ligand": "H", "count": 1, "distances_Å": {"Ta–H": [1.771]}, "summed_bond_order": 0.79, "intrinsic_charge_e": -0.24}], "centre's_charge_e": {"intrinsic": 0.84, "Bader": 1.61}, "atoms_Å": "Ta 0.000 0.000 0.000; C 2.264 0.319 0.701; H 3.020 0.611 -0.008; C 1.453 1.202 1.454; H 1.499 2.279 1.436; C 0.573 0.414 2.241; H -0.161 0.788 2.936; C 0.850 -0.954 1.972; H 0.361 -1.801 2.427; C 1.899 -1.011 1.020; H 2.344 -1.906 0.614; C -1.574 -1.262 -1.265; H -1.285 -2.166 -1.776; C -1.562 0.044 -1.811; H -1.242 0.307 -2.805; C -2.022 0.949 -0.824; H -2.133 2.015 -0.942; C -2.315 0.201 0.344; H -2.700 0.597 1.271; C -2.038 -1.167 0.072; H -2.176 -1.990 0.754; H 0.913 0.468 -1.444"}}, {"species": "H2", "spin_in_ωB97M-V": "singlet", "in_PBE0-D3(BJ)": {"bond_lengths_Å": {"H–H": [0.74]}, "atoms_Å": "H 0.000 0.000 0.000; H -0.017 0.678 -0.309"}}], "relaxed_again_in_plane_waves": {"method": "From the same search, relaxed in rev-vdW-DF2 with the spin held, and with vibrations by finite differences. Its entropy is harmonic, at 1 bar, with softer modes raised to 50 cm⁻¹.", "species": [{"species": "TaH3Cp2", "in_rev-vdW-DF2": {"spin": "singlet", "entropy_at_298_K_J_per_mol_K": 412, "wavenumbers_cm⁻¹_(imaginary_as_negative)": "54 95 120 288 302 334 337 340 346 348 600 603 606 611 636 760 779 790 793 794 796 815 827 828 831 836 840 860 880 885 894 904 906 993 996 1002 1007 1048 1053 1054 1056 1111 1111 1246 1247 1352 1354 1363 1368 1416 1417 1422 1423 1776 1792 1812 3137 3140 3149 3151 3163 3164 3171 3171 3179 3180"}}]}, "notes_on_the_results": {"doubts": ["The fastest channel, TaH3Cp2 → TaHCp2 + H2, needs a change of spin, so its real rate may be lower by many powers of ten.", "The energy of TaH3Cp2 → TaH3Cp + Cp by ωB97M(2) lies 37 kJ/mol outside the other functionals' 474 to 489 (all electronic). Either side may be wrong."]}, "run_times": ["search over shapes, conformers and spins, with the learned potential OrbMol-v2, 6 runs (2 to 24 atoms): 13 to 509 s each on 4 vCPUs (AMD EPYC, Intel Xeon).", "rev-vdW-DF2 relaxations and vibrations in plane waves, in the DFT code (24 atoms): 1,748 s on 16 vCPUs (AMD EPYC).", "single points in four functionals in plane waves, in the DFT code, 4 runs (22 to 24 atoms): 104 to 143 s each on 16 vCPUs (AMD EPYC).", "PBE0-D3(BJ) relaxations and vibrations, in the DFT code, 3 runs (22 to 24 atoms): 254 to 1,109 s each on 16 vCPUs (AMD EPYC).", "single points in four functionals, with PBE0's charges and bond orders, in the DFT code, 4 runs (22 to 24 atoms): 125 to 461 s each on 16 vCPUs (AMD EPYC).", "survey of the ways to fall apart, with the learned potential OrbMol-v2 (24 atoms): 172 s on 4 vCPUs (AMD EPYC).", "PBE0 single points without and with spin–orbit coupling, in the DFT code, 3 runs (22 to 24 atoms): 22 to 180 s each on 8 vCPUs (AMD EPYC).", "CCSD(T) in a triple-zeta basis, and MP2 in a quadruple-zeta one, in the DFT code, 3 runs (22 to 24 atoms): 38 to 120 s each on one H200.", "PBE0-D3(BJ) relaxations and vibrations, in the DFT code, 3 runs (1 to 10 atoms): 3 to 33 s each on 4 vCPUs (AMD EPYC).", "single points in four functionals, with PBE0's charges and bond orders, in the DFT code, 3 runs (1 to 10 atoms): 4 to 36 s each on 4 vCPUs (AMD EPYC).", "PBE0 single points without and with spin–orbit coupling, in the DFT code, 4 runs (1 to 14 atoms): 2 to 109 s each on 4 vCPUs (AMD EPYC).", "CCSD(T) in a triple-zeta basis, and MP2 in a quadruple-zeta one, in the DFT code, 2 runs (1 to 2 atoms): 2 to 3 s each on 4 vCPUs (AMD EPYC).", "single points in four functionals in plane waves, in the DFT code, 4 runs (1 to 14 atoms): 44 to 269 s each on 8 vCPUs (AMD EPYC).", "PBE0-D3(BJ) relaxations and vibrations, in the DFT code (14 atoms): 305 s on 8 vCPUs (AMD EPYC).", "single points in four functionals, with PBE0's charges and bond orders, in the DFT code (14 atoms): 223 s on 8 vCPUs (AMD EPYC).", "CCSD(T) in a triple-zeta basis, and MP2 in a quadruple-zeta one, in the DFT code (14 atoms): 1,082 s on 16 vCPUs (AMD EPYC).", "CCSD(T) in a triple-zeta basis, and MP2 in a quadruple-zeta one, in the DFT code (10 atoms): 84 s on 8 vCPUs (AMD EPYC).", "search for a saddle point, with the learned potential OrbMol-v2, 2 runs (24 atoms): 538 to 551 s each on 4 vCPUs (AMD EPYC).", "PBE0-D3(BJ) saddle search and vibrations, in the DFT code (24 atoms): 798 s on 16 vCPUs (AMD EPYC).", "ωB97M-V saddle search, relaxations and vibrations, in the DFT code (24 atoms): 1,243 s on 16 vCPUs (AMD EPYC)."]}